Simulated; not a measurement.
{"formula": "Ca2GaNbO6", "space_group": "C2/m", "property": "refractive index and optical absorption", "method": {"name": "r²SCAN by independent particles, moved to HSE06's gap, without excitons, local fields, phonons or spin–orbit coupling", "program": "our DFT code", "known_error": "In our tests on 54 crystals with direct gaps over 1.2 eV, it missed the refractive index measured below the gap by 3% on average, while Abbe numbers were about a quarter too high, and absorption near the edge was often only half the measured."}, "notes": ["The onsets share the error of HSE06's gap. In our tests on 35 oxides of early transition metals to which it gave over 4 eV, HSE06's gap was always wider than the measured one, mostly an edge of absorption, by 1.0 eV on average.", "Coordinates of k are in the reciprocal axes of the conventional cell.", "The remaining notes are on the crystal's structure and ground state.", "In a wide-gap oxide of Ti, V, Nb, Ta, Mo or W, the gap in r²SCAN is typically 0 to 15% below the measured edge of absorption, by our tests."], "values": {"refractive_index_at_long_wavelengths": 2.05, "electronic_permittivity": 4.22, "refractive_index_at_589_nm": 2.1, "refractive_index_at_589_nm_by_polarisation": {"along b": 2.09, "along a": 2.11, "perpendicular to the ab plane": 2.11}, "birefringence_at_long_wavelengths": 0.021, "birefringence_at_589_nm": 0.021, "abbe_number": 31, "onset_of_direct_absorption_at_1_per_μm_eV": 5.38, "onset_above_band_gap_eV": 0.32, "onset_of_direct_absorption_at_10_per_μm_eV": 5.55, "direct_absorption_at_589_nm_per_μm": 0, "efficiency_of_an_ideal_solar_cell_0.5_μm_thick_by_direct_absorption_percent": 0.0}, "structure": {"cell": {"a": 9.423, "b": 5.478, "c": 5.475, "beta": 125.27}, "sites": [["Ca", "4i", 0.2511, 0, 0.7659], ["Ga", "2a", 0, 0, 0], ["Nb", "2d", 0, 0.5, 0.5], ["O", "4i", 0.2507, 0, 0.3411], ["O", "8j", 0.0492, 0.2491, 0.7998]], "relaxed_in": "r²SCAN", "starting_structure": "a calculated one from the Alexandria database"}, "ground_state": {"method": "r²SCAN", "program": "our DFT code", "energy_above_hull_meV_per_atom": 18, "magnetic_order": "none"}, "repeats": [{"of": "an absorption spectrum", "report": ["Optical spectrum by independent particles, in VASP with r²SCAN, on the structure that r²SCAN relaxed in our DFT code, without excitons, local fields, phonons or spin–orbit coupling. It takes from our DFT code what the highest bands add to ε₁. VASP's own direct gap at our DFT code's k-point is 3.99 eV, against 4.01 in our DFT code. VASP's spectrum is moved to the first run's gaps in HSE06, which weren't repeated here.", "It gives: Kane energy of the transition across the least direct gap, 0.00 eV; photon energy at which absorption reaches 1 per μm, 5.39 eV; height of the onset of absorption above the band gap, 0.33 eV; absorption coefficient at 589 nm, 0.00 per μm; spread of the onset of absorption between polarisations, 0.16 eV; refractive index at 589 nm, 2.10; birefringence at 589 nm, 0.021; electronic permittivity by independent particles, 4.21; Abbe number, 31.4; long-wave birefringence by independent particles, 0.021; limiting solar efficiency of a film 500 nm thick, 0.0%."]}], "notes_on_the_results": {"notes": ["Every transition is moved up by 1.06 eV, which makes the least direct gap 5.06 eV, as in HSE06. That is also its band gap.", "The transition across r²SCAN's least direct gap, at the zone-boundary point k = (1, 0, 0), is forbidden or nearly so: its Kane energy 2|p|²/m is under 0.01 eV. The first transition at that point whose mean Kane energy is 1 eV or more lies 0.93 eV higher.", "Direct absorption that is under 1 per μm, but can still matter in a thick piece, begins at the least direct gap of 5.06 eV.", "Some polarisation reaches 1 per μm at 5.32 eV, and at 5.50 eV all of them do, a spread of 0.18 eV. The first polarisation lies along b and the last at 11° from a, 90° apart.", "Up to 12 eV, the mean ε₂, smoothed, has peaks of 9.0 at 5.9 eV and 5.9 at 9.3 eV."]}, "run_times": {"this_property": ["Our DFT code, HSE06 single point with band energies (10 atoms, 48 k-points, bands at 7 k-points): 12 s on 16 vCPUs (AMD EPYC).", "Our DFT code, r²SCAN single point with independent-particle optics, 2 runs (10 atoms, 5×5×5 k-mesh): 14 s (1 k-point for the optics, 32 empty bands) and 7.8 min (43 empty bands) on 4 vCPUs (AMD EPYC).", "Together these used 35 vCPU-minutes."]}}